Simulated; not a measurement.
{"formula": "BaMgIn2", "space_group": "R-3m", "property": "electric field gradients and quadrupole couplings", "method": {"name": "r²SCAN", "program": "dft", "known_error": "In our tests on 74 crystals, 83 quadrupole couplings of various elements lay typically 10% from the measured ones, and within 25% four times in five, though small ones can be far off."}, "notes": ["The gradients are for atoms at rest. Vzz is the tensor's principal value of largest size. A coupling is the size of eQVzz/h, for the isotope's tabulated quadrupole moment Q (Stone, IAEA, INDC(NDS)-0833, 2021).", "Spin–orbit coupling is left out, which can move the gradients at and beside In. In our tests it moved some heavy elements' by next to nothing, and Bi's in Bi₂Se₃ by over half."], "caution": "Some of these results are doubtful; see the notes after them.", "values": {"sites": {"Ba": {"Vzz_1e21_V_per_m2": -1.96, "asymmetry": 0.0, "isotope": "137Ba", "quadrupole_coupling_size_MHz": 11.2, "highest_NQR_line_MHz": 5.59}, "Mg": {"Vzz_1e21_V_per_m2": 1.63, "asymmetry": 0.0, "isotope": "25Mg", "quadrupole_coupling_size_MHz": 7.83, "highest_NQR_line_MHz": 2.35}, "In": {"Vzz_1e21_V_per_m2": 1.12, "asymmetry": 0.0, "Vzz_axis": "along c", "isotope": "115In", "quadrupole_coupling_size_MHz": 21.0, "highest_NQR_line_MHz": 3.49}}}, "structure": {"cell": {"a": 4.92, "c": 18.821}, "sites": [["Ba", "3a", 0, 0, 0], ["Mg", "3b", 0, 0, 0.5], ["In", "6c", 0, 0, 0.2115]], "relaxed_in": "r²SCAN", "starting_structure": "a calculated one from the Alexandria database"}, "ground_state": {"method": "r²SCAN", "program": "dft", "energy_above_hull_meV_per_atom": 82, "magnetic_order": "none"}, "notes_on_the_results": {"notes": ["By Löwdin's projections, In's p orbital along the axis of Vzz holds 0.81 electrons, and the two across it 0.84 each on average. These counts move charge from anions to cations, so they compare only between sites with like neighbours, and to about 0.03 electron. In our tests an imbalance of under 0.2 electron followed the gradient poorly.", "At Ba and Mg, a coarser mesh of k-points may change the gradient by up to a quarter, or by 0.04 × 10²¹ V/m² where it is small."]}, "run_times": {"this_property": ["r²SCAN single point with electric field gradients, 2 runs (4 atoms): 10 s (4,000 k-points) and 23 s (8,788 k-points) on 16 vCPUs.", "r²SCAN single point (4 atoms, 2,000 k-points): 14 s on 4 vCPUs (AMD EPYC).", "Together these used 9.7 vCPU-minutes."]}}